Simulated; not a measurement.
{"formula": "CaLaNpO6", "space_group": "P-31c", "property": "electric field gradients and quadrupole couplings", "method": {"name": "r²SCAN", "program": "dft", "known_error": "In our tests on 74 crystals, 83 quadrupole couplings of various elements lay typically 10% from the measured ones, and within 25% four times in five, though small ones can be far off."}, "notes": ["The gradients are for atoms at rest. Vzz is the tensor's principal value of largest size. A coupling is the size of eQVzz/h, for the isotope's tabulated quadrupole moment Q (Stone, IAEA, INDC(NDS)-0833, 2021). The gradients are calculated with harder PAW data than usual, which can change the gradients at elements other than Np by about a tenth.", "Spin–orbit coupling is left out, which can move the gradients at and beside Np. In our tests it moved some heavy elements' by next to nothing, and Bi's in Bi₂Se₃ by over half.", "The remaining notes are on the crystal's structure and ground state.", "Where empty 5f levels set the gap, that in r²SCAN can be far narrower than a hybrid functional's, and we haven't tested it against measurement.", "With spin–orbit coupling a gap in r²SCAN is usually too narrow, so it needn't be nearer the real one than the gap without."], "structure": {"cell": {"a": 5.78, "c": 9.768}, "sites": [["Ca", "2c", "1/3", "2/3", 0.25], ["La", "2b", 0, 0, 0], ["Np", "2d", "2/3", "1/3", 0.25], ["O", "12i", 0.0403, 0.3744, 0.638]], "relaxed_in": "r²SCAN", "starting_structure": "a calculated one from the Alexandria database"}, "values": {"sites": {"Ca": {"Vzz_1e21_V_per_m2": 2.81, "asymmetry": 0.0, "isotope": "43Ca", "quadrupole_coupling_size_MHz": 2.77, "highest_NQR_line_MHz": 0.595}, "La": {"Vzz_1e21_V_per_m2": 5.17, "asymmetry": 0.0, "isotope": "139La", "quadrupole_coupling_size_MHz": 25.8, "highest_NQR_line_MHz": 5.52}, "Np": {"Vzz_1e21_V_per_m2": 21.1, "asymmetry": 0.0, "Vzz_axis": "along c"}, "O": {"Vzz_1e21_V_per_m2": 3.25, "asymmetry": 0.07, "isotope": "17O", "quadrupole_coupling_size_MHz": 2.01, "highest_NQR_line_MHz": 0.603}}}, "ground_state": {"method": "r²SCAN", "program": "dft", "energy_above_hull_meV_per_atom": 74, "magnetic_order": "none"}, "run_times": {"this_property": ["r²SCAN single point with electric field gradients (18 atoms, 196 k-points, 800 eV cutoff): 49 s on 4 vCPUs (Intel Xeon)."]}}